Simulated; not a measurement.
{"material": "amorphous SiO₂/largely crystalline HfO₂ with an oxide layer of 75% Ge and 25% Be", "family": "dipole layers between amorphous silica and largely crystalline hafnia", "design": {"dopant": "Ge", "codopant": "Be", "share": 25}, "added_cations_1e14_per_cm2": {"Be": 1.81, "Ge": 5.44}, "method": "Learned potentials made this structure. NEP89 quenched the two films, and PET-MAD relaxed them, and then, with every mass set to 25 u, melted the middle of the stack at 5000 K, held it at 3200 K for 4.5 ps, cooled it to 1400 K in 9 ps and then to 100 K, and relaxed it. r²SCAN at 500 eV (PAW, Γ point, dipole correction) then relaxed it for up to 12 steps, towards 0.12 eV/Å. Atoms tagged 0 stayed where the potentials put them, and those tagged 2 moved as one body. The undoped stacks' and crystalline oxides' values were calculated beforehand in the DFT code, with the same PAW files. A threshold shift is the vacuum step of a blank, which is the same stack with a layer of HfO₂, less this stack's.", "check_against_measurements": "This method missed its check: for six elements, differences between mean shifts were 0.32 V off, where 0.25 was allowed and predicting no change gives 0.44. That supports a large change's direction, and not its size. The other quantities are unchecked. No measured shift was compared for Be. No measured shift was compared for Ge.", "limits": "There is no silicon channel, gate metal or fixed charge, and the layer was put at the interface by hand. The potentials have no explicit long-range electrostatics. PET-MAD's energies favour large dipoles more than r²SCAN's do, so it probably exaggerates differences between layers. The slab's free faces can set its gap. The melt's height is fixed by an assumed volume for each oxide, which the added thickness mostly repeats.", "note": "This is one small glass. Its step scatters from glass to glass by 0.6 to 1.2 V, depending on the layer, so only the mean of many is a prediction. A state's shares are as the DFT code divides it among the atoms, and another division would give other shares.", "zero_of_the_shifts": "The blank only adds HfO₂ to HfO₂, which should shift nothing, yet its vacuum step lies 0.26 ± 0.05 V from that of the stack with no layer, for an unknown cause. So the zero of these shifts is unsure by about that much, and those from the blank were mostly more negative than the measured ones. This layer's mean shift is negative from the blank and positive from the stack with no layer, so the calculation doesn't show which way it moves a threshold.", "threshold_shift_of_all_cells_V": {"mean": -0.013, "standard_error": 0.083, "cells": 125, "mean_from_the_stack_with_no_layer": 0.26}, "r2SCAN": {"vacuum_step_hafnia_less_silica_eV": -2.069, "slab_gap_eV": 3.29, "highest_filled_state_shares": {"Si": 0.03, "O": 0.95, "Hf": 0.0, "Ge": 0.0, "Be": 0.02}, "lowest_empty_state_shares": {"Si": 0.01, "O": 0.53, "Hf": 0.17, "Ge": 0.28, "Be": 0.0}, "threshold_shift_V": 0.157, "largest_force_left_eV_per_angstrom": 0.082, "dopants": {"Be": {"effective_coordination_number": 3.04, "oxygen_bond_angstrom": 1.555, "share_of_its_oxygens_on_Si": 0.57, "share_of_its_oxygens_on_Hf": 0.29}, "Ge": {"effective_coordination_number": 4.01, "oxygen_bond_angstrom": 1.762, "share_of_its_oxygens_on_Si": 0.37, "share_of_its_oxygens_on_Hf": 0.42}}, "Si_O_Si_bridges": 42, "oxygens_on_one_Si": 12, "O_O_bonds": 0}, "structure_from_the_learned_potentials": {"cell_angstrom": [10.5, 10.5, 29.0], "elements": "Si Si O O O O Si Si O Si Si Si O O Si O O O O O Si Si Si O Si Si O O Si Si O Si O O O O O Si Si O O O O O O O O O O O Si O Si O O O Si O O O Si O O O O O O O O Si Si O O O O O O O O Hf Hf O Hf Hf O O Hf O O Hf Hf O O O Hf O O O O O O O Hf O O Hf Hf Hf Hf O O Hf Hf O O O Hf Hf O O O O O O Hf O O Hf Hf O O O O Hf O O Hf O O O Hf O Hf O Ge O Ge Be O Ge O O O O O O Ge O O O Be O Ge O Ge O", "tags": "0101000101110111110101010110000011101111000110111011010110100001100110101222221122222221122112121212111111122221122122211121221212122111112211111111111111111111111111", "positions_angstrom": [[0.085, 1.847, 6.404], [1.089, 8.182, 9.392], [5.733, 1.923, 9.067], [0.58, 3.622, 15.333], [9.48, 2.924, 5.773], [9.494, 8.159, 6.344], [8.336, 3.964, 6.4], [1.28, 9.1, 12.156], [6.788, 7.422, 6.114], [2.692, 1.288, 11.962], [5.54, 1.272, 10.585], [1.942, 6.004, 12.388], [6.843, 3.628, 5.825], [3.367, 6.168, 11.509], [4.485, 7.438, 11.498], [4.631, 4.226, 12.346], [5.884, 6.859, 11.963], [6.508, 10.47, 10.517], [8.656, 5.58, 6.296], [8.012, 6.761, 13.516], [0.212, 9.227, 6.695], [0.441, 3.433, 11.437], [4.4, 2.756, 8.672], [3.74, 3.558, 9.901], [8.275, 7.118, 6.776], [8.818, 7.63, 9.801], [1.53, 9.167, 10.573], [4.267, 8.167, 5.333], [3.259, 9.254, 6.083], [3.869, 7.798, 8.451], [1.657, 8.867, 5.972], [5.261, 3.991, 6.086], [3.13, 2.162, 13.25], [8.204, 6.679, 10.921], [1.258, 4.864, 11.462], [4.216, 2.88, 5.461], [4.042, 8.498, 12.646], [9.286, 0.058, 13.089], [7.319, 6.175, 12.149], [3.964, 0.957, 10.964], [1.594, 2.156, 5.855], [10.28, 0.24, 6.208], [2.362, 7.375, 8.879], [4.588, 7.92, 9.936], [2.167, 10.377, 12.632], [8.092, 7.309, 8.396], [8.489, 1.382, 9.327], [1.456, 2.144, 11.297], [10.04, 3.446, 12.775], [3.715, 9.208, 7.654], [6.012, 3.511, 12.652], [8.696, 9.225, 10.061], [5.203, 6.975, 6.012], [7.2, 4.583, 12.224], [8.313, 3.641, 7.98], [8.734, 0.755, 11.764], [8.118, 0.208, 10.368], [0.012, 2.103, 8.006], [10.385, 7.19, 9.786], [4.516, 6.73, 7.452], [3.172, 1.799, 6.132], [5.078, 5.465, 5.386], [3.427, 1.845, 7.743], [1.938, 5.443, 13.9], [9.958, 3.497, 10.145], [3.462, 0.288, 5.576], [4.916, 3.97, 7.699], [2.93, 8.615, 15.462], [6.206, 2.235, 11.673], [9.313, 2.744, 8.874], [1.062, 5.173, 15.238], [0.502, 9.185, 8.314], [6.081, 9.769, 19.31], [4.383, 4.246, 21.854], [1.906, 2.491, 23.612], [4.715, 5.996, 23.666], [9.965, 2.488, 23.667], [1.906, 5.993, 23.613], [3.744, 9.361, 20.089], [8.282, 5.998, 18.356], [3.272, 9.492, 22.139], [7.155, 9.494, 23.611], [5.86, 7.742, 23.241], [0.609, 4.238, 23.242], [4.383, 0.744, 21.855], [1.855, 7.743, 21.653], [0.608, 7.739, 23.24], [1.211, 5.804, 19.34], [4.653, 0.185, 14.476], [0.611, 0.739, 23.242], [8.523, 9.492, 22.139], [9.145, 5.888, 20.127], [3.519, 0.327, 17.819], [9.635, 0.74, 21.854], [8.909, 0.091, 15.879], [7.105, 7.739, 21.654], [0.851, 2.484, 19.402], [1.906, 9.491, 23.612], [2.043, 0.754, 15.544], [7.157, 5.994, 23.613], [6.559, 3.384, 16.627], [0.954, 9.938, 19.01], [5.16, 3.979, 19.719], [4.098, 6.03, 19.975], [4.701, 7.277, 17.676], [10.499, 4.2, 19.796], [0.465, 8.006, 19.458], [3.272, 5.995, 22.139], [5.858, 0.742, 23.241], [4.714, 9.492, 23.666], [7.153, 2.491, 23.611], [2.004, 9.781, 16.871], [7.876, 9.236, 18.567], [9.966, 5.99, 23.664], [1.855, 4.242, 21.656], [7.526, 9.473, 16.706], [8.522, 2.489, 22.14], [8.522, 5.99, 22.139], [4.712, 2.495, 23.667], [6.953, 7.419, 18.942], [9.36, 4.245, 18.034], [6.896, 4.616, 18.899], [9.633, 4.238, 21.855], [6.058, 2.182, 19.029], [3.272, 2.494, 22.139], [7.105, 0.741, 21.655], [8.838, 2.611, 20.051], [5.857, 4.243, 23.242], [7.854, 2.737, 18.16], [7.102, 4.243, 21.656], [3.774, 2.508, 20.086], [1.855, 0.744, 21.654], [9.633, 7.741, 21.852], [5.129, 7.913, 19.708], [2.001, 7.897, 18.116], [1.999, 5.436, 16.506], [4.522, 0.694, 19.375], [1.431, 7.524, 12.54], [4.384, 7.744, 21.852], [9.965, 9.489, 23.666], [10.251, 0.871, 19.696], [9.469, 7.716, 18.203], [2.827, 6.075, 18.121], [9.201, 9.489, 20.119], [4.224, 8.992, 14.364], [8.54, 2.148, 15.853], [3.425, 1.428, 14.802], [3.904, 4.463, 11.085], [10.042, 1.163, 14.082], [9.771, 2.907, 14.444], [8.424, 4.201, 14.741], [4.243, 4.401, 17.957], [8.227, 9.96, 14.119], [10.239, 6.185, 15.314], [3.792, 2.741, 15.887], [5.638, 8.096, 14.942], [5.658, 6.925, 16.188], [0.054, 9.774, 16.434], [7.468, 6.403, 16.307], [4.943, 5.469, 15.531], [7.272, 3.123, 15.236], [8.792, 0.815, 18.198], [8.567, 5.936, 14.905], [10.289, 9.384, 12.651], [4.913, 3.919, 16.346], [6.183, 3.021, 14.173]]}, "structure_after_r2SCAN": {"cell_angstrom": [10.5, 10.5, 29.0], "elements": "Si Si O O O O Si Si O Si Si Si O O Si O O O O O Si Si Si O Si Si O O Si Si O Si O O O O O Si Si O O O O O O O O O O O Si O Si O O O Si O O O Si O O O O O O O O Si Si O O O O O O O O Hf Hf O Hf Hf O O Hf O O Hf Hf O O O Hf O O O O O O O Hf O O Hf Hf Hf Hf O O Hf Hf O O O Hf Hf O O O O O O Hf O O Hf Hf O O O O Hf O O Hf O O O Hf O Hf O Ge O Ge Be O Ge O O O O O O Ge O O O Be O Ge O Ge O", "tags": "0101000101110111110101010110000011101111000110111011010110100001100110101222221122222221122112121212111111122221122122211121221212122111112211111111111111111111111111", "positions_angstrom": [[0.085, 1.847, 6.404], [1.097, 8.185, 9.379], [5.733, 1.923, 9.067], [0.842, 3.464, 15.272], [9.48, 2.924, 5.773], [9.494, 8.159, 6.344], [8.336, 3.964, 6.4], [1.378, 9.029, 12.136], [6.788, 7.422, 6.114], [2.765, 1.213, 11.955], [5.59, 1.224, 10.557], [2.073, 5.928, 12.343], [6.843, 3.628, 5.825], [3.506, 6.062, 11.488], [4.609, 7.343, 11.462], [4.766, 4.119, 12.388], [6.001, 6.735, 11.918], [6.553, 10.421, 10.466], [8.656, 5.58, 6.296], [8.156, 6.611, 13.502], [0.212, 9.227, 6.695], [0.534, 3.374, 11.399], [4.4, 2.756, 8.672], [3.776, 3.531, 9.934], [8.275, 7.118, 6.776], [8.855, 7.596, 9.787], [1.566, 9.16, 10.555], [4.267, 8.167, 5.333], [3.259, 9.254, 6.083], [3.869, 7.798, 8.451], [1.657, 8.867, 5.972], [5.261, 3.991, 6.086], [3.218, 2.063, 13.255], [8.304, 6.6, 10.905], [1.343, 4.809, 11.436], [4.216, 2.88, 5.461], [4.201, 8.4, 12.62], [9.393, -0.055, 13.07], [7.438, 6.064, 12.124], [4.028, 0.895, 10.956], [1.594, 2.156, 5.855], [10.28, 0.24, 6.208], [2.362, 7.375, 8.879], [4.632, 7.877, 9.921], [2.267, 10.292, 12.631], [8.092, 7.309, 8.396], [8.51, 1.382, 9.362], [1.541, 2.078, 11.282], [10.174, 3.356, 12.763], [3.715, 9.208, 7.654], [6.154, 3.406, 12.655], [8.747, 9.185, 10.073], [5.203, 6.975, 6.012], [7.337, 4.47, 12.206], [8.313, 3.641, 7.98], [8.778, 0.661, 11.789], [8.162, 0.169, 10.367], [0.012, 2.103, 8.006], [10.421, 7.164, 9.759], [4.516, 6.73, 7.452], [3.172, 1.799, 6.132], [5.078, 5.465, 5.386], [3.427, 1.845, 7.743], [2.132, 5.357, 13.848], [10.008, 3.467, 10.144], [3.462, 0.288, 5.576], [4.916, 3.97, 7.699], [3.192, 8.439, 15.433], [6.298, 2.134, 11.67], [9.313, 2.744, 8.874], [1.294, 5.026, 15.191], [0.502, 9.185, 8.314], [6.43, 9.537, 19.282], [4.841, 4.015, 21.822], [2.364, 2.26, 23.58], [5.173, 5.764, 23.634], [10.423, 2.257, 23.634], [2.364, 5.762, 23.58], [4.096, 9.14, 20.053], [8.605, 5.776, 18.314], [3.73, 9.261, 22.107], [7.613, 9.263, 23.578], [6.318, 7.51, 23.208], [1.067, 4.007, 23.209], [4.841, 0.512, 21.823], [2.313, 7.512, 21.621], [1.066, 7.508, 23.208], [1.547, 5.587, 19.302], [4.832, 0.07, 14.396], [1.069, 0.508, 23.209], [8.981, 9.26, 22.106], [9.483, 5.645, 20.082], [3.899, 0.066, 17.752], [10.093, 0.509, 21.822], [9.196, -0.098, 15.881], [7.563, 7.508, 21.621], [1.216, 2.26, 19.372], [2.364, 9.26, 23.58], [2.269, 0.618, 15.592], [7.615, 5.763, 23.581], [6.824, 3.205, 16.606], [1.299, 9.732, 18.931], [5.471, 3.761, 19.624], [4.434, 5.799, 19.934], [5.015, 7.085, 17.626], [10.83, 3.968, 19.722], [0.81, 7.782, 19.421], [3.73, 5.764, 22.107], [6.316, 0.511, 23.209], [5.172, 9.261, 23.633], [7.611, 2.26, 23.578], [2.289, 9.591, 16.846], [8.225, 9.007, 18.56], [10.424, 5.758, 23.631], [2.313, 4.011, 21.624], [7.854, 9.227, 16.712], [8.98, 2.258, 22.108], [8.98, 5.759, 22.106], [5.17, 2.264, 23.635], [7.289, 7.19, 18.932], [9.693, 4.032, 17.978], [7.241, 4.381, 18.874], [10.091, 4.007, 21.823], [6.4, 1.952, 18.963], [3.73, 2.263, 22.106], [7.563, 0.51, 21.622], [9.214, 2.389, 20.003], [6.315, 4.012, 23.21], [8.172, 2.527, 18.093], [7.56, 4.012, 21.624], [4.14, 2.272, 20.043], [2.313, 0.513, 21.622], [10.091, 7.51, 21.819], [5.452, 7.691, 19.63], [2.349, 7.691, 18.091], [2.245, 5.286, 16.452], [4.876, 0.462, 19.308], [1.585, 7.453, 12.492], [4.842, 7.513, 21.82], [10.423, 9.258, 23.633], [10.601, 0.658, 19.635], [9.814, 7.478, 18.182], [3.132, 5.86, 18.057], [9.601, 9.258, 20.084], [4.454, 8.864, 14.322], [8.798, 1.974, 15.874], [3.603, 1.297, 14.769], [4.032, 4.39, 11.13], [10.241, 1.024, 14.026], [10.004, 2.759, 14.415], [8.649, 4.032, 14.747], [4.564, 4.213, 17.874], [8.38, 9.852, 14.146], [10.45, 6.012, 15.273], [4.022, 2.598, 15.847], [5.887, 7.983, 14.893], [5.936, 6.778, 16.109], [0.331, 9.529, 16.37], [7.724, 6.234, 16.283], [5.222, 5.322, 15.45], [7.521, 2.951, 15.219], [9.13, 0.592, 18.156], [8.781, 5.77, 14.852], [10.379, 9.262, 12.629], [5.203, 3.747, 16.223], [6.381, 2.915, 14.18]]}, "run_times": ["melt and quench of 2 cells with the learned potential PET-MAD, 64 runs (166 atoms): 2,776 to 7,722 s each on 4 vCPUs (AMD EPYC, Intel Xeon).", "r²SCAN relaxation, 128 runs (166 atoms): 108 to 814 s each on 16 vCPUs (AMD EPYC, Intel Xeon).", "HSE06 single point, 4 runs (166 atoms): 473 to 689 s each on 16 vCPUs (AMD EPYC)."]}